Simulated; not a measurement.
{"formula": "NaYbP2S6", "space_group": "P-1", "property": "relaxed structure and ground state", "method": {"name": "vdW-DF-cx", "program": "VASP 6.6.1", "in_general": "The crystal is relaxed with density functional theory in VASP, a plane-wave PAW code, using vdW-DF-cx, a nonlocal van der Waals functional, with spin. DFT starts from a learned potential's guess (PET-MAD or PET-OMat) where that lies near the starting structure, and from the starting structure too where the guess goes far. A few collinear magnetic orders are tried wherever a moment survives, and the relaxation keeps the starting symmetry unless such an order lowers it. All this is at 0 K, for perfectly ordered crystals, without zero-point energy, spin–orbit coupling or a Hubbard U. VASP gives the energies, forces and stresses, and our own optimiser moves the atoms and the cell, with the stress corrected for the finite cutoff.", "caveats": ["The ground state's runs didn't search the filling of the open d or f shell, so a state of lower energy, perhaps with a gap, may have been missed."]}, "notes": ["Yb's 4f electrons are in the valence. Functionals often place such levels poorly, and we haven't tested vdW-DF-cx on them."], "structure": {"cell": {"a": 6.825, "b": 7.068, "c": 9.018, "alpha": 87.85, "beta": 87.54, "gamma": 89.24}, "sites": [["Na", "2i", 0.0379, 0.1001, 0.2326], ["Yb", "2i", 0.482, 0.6182, 0.2458], ["P", "2i", 0.1522, 0.5354, 0.5331], ["P", "2i", 0.4337, 0.8872, 0.9345], ["S", "2i", 0.141, 0.5296, 0.7581], ["S", "2i", 0.1993, 0.7905, 0.0618], ["S", "2i", 0.2062, 0.7924, 0.4346], ["S", "2i", 0.3337, 0.3301, 0.4498], ["S", "2i", 0.3511, 0.3175, 0.0634], ["S", "2i", 0.3736, 0.013, 0.736]], "relaxed_in": "vdW-DF-cx", "starting_structure": "a measured one from the Crystallography Open Database", "before_relaxation": {"space_group": "P-1", "cell": {"a": 6.824, "b": 7.037, "c": 9.107, "alpha": 87.17, "beta": 87.62, "gamma": 88.3}, "sites": [["Na", "2i", 0.0317, 0.1023, 0.2323], ["Yb", "2i", 0.4727, 0.6186, 0.2441], ["P", "2i", 0.15, 0.536, 0.5269], ["P", "2i", 0.4341, 0.8913, 0.9355], ["S", "2i", 0.153, 0.5268, 0.7489], ["S", "2i", 0.2023, 0.7959, 0.059], ["S", "2i", 0.2029, 0.7916, 0.4293], ["S", "2i", 0.3329, 0.3335, 0.4425], ["S", "2i", 0.3536, 0.3193, 0.0595], ["S", "2i", 0.3762, 0.0191, 0.7402]]}}, "values": {"volume_Å3_per_atom": 21.72, "density_g_per_cm3": 3.44, "formation_energy_eV_per_atom": -0.852, "band_gap_eV": 0.0, "magnetic_order": "ferromagnetic", "net_spin_moment_μB_per_formula_unit": 0.94, "largest_atomic_spin_moment_μB": 0.52}, "measured": ["Measured at an unlisted temperature: a = 6.824 Å, b = 7.037 Å, c = 9.107 Å, α = 87.17°, β = 87.62° and γ = 88.30° (Goh et al., Journal of Solid State Chemistry 160, 195, 2001; COD 1526108). The relaxed volume is 0.5% smaller. In the measured cell, the relaxed fractional coordinates put every atom within 0.12 Å of its measured place."], "notes_on_the_results": {"notes": ["Relaxed NaYbP₂S₆: space group P-1, 20 atoms in the primitive cell, 21.72 Å³ per atom, 3.44 g/cm³", "Neighbours: Na has 8 S at 2.88 to 3.47 Å [1 more S at 4.10 Å]. Yb has 8 S at 2.76 to 3.10 Å. P1 and P2 have 3 S at 2.02 to 2.05 Å and 1 P at 2.24 to 2.25 Å. S1 and S6 have 1 P at 2.02 to 2.03 Å, 1 Yb at 2.76 to 2.81 Å and 1 Na at 2.88 to 2.93 Å. S2 has 1 P at 2.04 Å, 1 Yb at 2.83 Å and 2 Na at 2.90 and 3.23 Å. S3 has 1 P at 2.02 Å, 1 Yb at 2.79 Å and 2 Na at 3.03 and 3.47 Å. S4 has 1 P at 2.04 Å, 2 Yb at 2.86 and 3.10 Å and 1 Na at 3.35 Å. S5 has 1 P at 2.05 Å, 2 Yb at 2.91 and 2.99 Å and 1 Na at 2.98 Å. The shortest Yb–P distance is 3.36 Å and Na–P 3.59 Å.", "DFT ends in this structure both from the starting structure and from a learned potential's guess.", "Formation energy: −0.852 eV per atom, from bcc Na (space group Im-3m), fcc Yb (space group Fm-3m), black P (space group Cmce; measured enthalpies usually start from red P or else from white P, which lies higher) and orthorhombic S₈ (space group Fddd).", "Magnetism: undecided, since the lowest states are too close to rank with confidence. One has opposed spins and no net moment, and the results here are for another, which is ferromagnetic, with a net moment of 0.94 μB per formula unit (μ₀M = 0.050 T). The moments within atomic spheres, whose radii are about 0.4 of each atom's shortest bond and so grow with it, are Yb 0.52, S2 0.03, S3 0.07, S4 0.03 μB.", "This is the lowest state found from 18 collinear starts. On the structure relaxed from parallel spins, rougher runs with fewer k-points give the states these energies in meV per Yb, by the share of Yb–Yb pairs that are opposed: parallel, 0; none at 4.79 Å, none at 4.84 Å, all at 6.83 Å and none at 6.85 Å, +2.8; none at 4.79 Å, none at 4.84 Å, none at 6.83 Å and all at 6.85 Å, +3.9; none at 4.79 Å, all at 4.84 Å, none at 6.83 Å and none at 6.85 Å, +6.9; all at 4.79 Å, none at 4.84 Å, none at 6.83 Å and none at 6.85 Å, +7.3. The list leaves out further states, from +7.5 up.", "Band gap (vdW-DF-cx): none, so it is a metal. The density of states at the Fermi level, averaged over about 0.1 eV, is 1.10 per eV per atom. Its spin polarisation is 81%, in favour of the minority spin. It is on the verge of being a half-metal, and isn't counted as one: the majority spin has a gap of 2.65 eV, with the Fermi level within 0.05 eV of its lower edge."]}, "run_times": {"this_calculation": ["VASP, vdW-DF-cx single point, 25 runs: from 4.9 min (20 atoms, 12 k-points, spin-polarised, light settings) to 8.3 h (80 atoms, 16 k-points, spin-polarised, light settings) on 32 vCPUs, summing to 22 h.", "The learned potential PET-OMat, finite-difference Hessian to precondition DFT's relaxation, 5 runs: from 13 s (20 atoms) to 16 s (40 atoms) on 4 vCPUs, summing to 69 s.", "VASP, vdW-DF-cx relaxation, 4 runs (spin-polarised): from 28 min (20 atoms, 24 k-points, 6 steps) to 8.9 h (40 atoms, 36 k-points, 10 steps) on 32 vCPUs (AMD EPYC), summing to 18 h.", "VASP, vdW-DF-cx relaxation, unfinished (40 atoms, 60 k-points, spin-polarised): 10 h on 32 vCPUs (AMD EPYC).", "VASP, vdW-DF-cx single point with band energies, 2 runs (20 atoms, 120 k-points, bands at 146 k-points, spin-polarised): 21 to 22 min each on 32 vCPUs (AMD EPYC).", "Together these used 1615 vCPU-hours."]}}